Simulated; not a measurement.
{"formula": "ZnInGaO4", "space_group": "R3m", "property": "a dopant's or impurity's charge states, levels and formation energy", "of": {"defect": "Zr on Ga's site"}, "series": ["Guests on Ga's site in ZnInGaO4 (R3m)", "Zr on Ga's site in different crystals"], "results": {"r²SCAN": {"method": {"name": "r²SCAN supercell at one k-point, searched from several starting structures in PBEsol, corrected for its size, and set against HSE06's band edges, with the energies of the states that are stable or nearly so from a larger supercell of 175 atoms", "program": "VASP 6.6.1 for the supercells and the alignment of the band edges, and our DFT code for the host's permittivities, gap in HSE06 and competing phases, with our own scripts for the search, the relaxations and the size correction", "known_error": "As it's run here, against 33 measured levels of 4d and 5d metals on a site (21 in Si or Ge), this method was 0.18 eV off on average, or 14% of the gap (35% at worst), and mostly too high, where guessing mid-gap is 26% off. Any that it didn't find in the gap (5) count as at its edge. That passed our mark. As it's run here, 16 levels of single donors were 0.12 eV from measured ones on average, or 39% of their mean depth. It gave no value for 4 more, which may be the harder ones. The tests of the method as it's run here weren't blind: the calculation, and our rules for which values count, were refined after results on those cases had been seen, though nothing was fitted to them. With earlier builds and no larger supercell, a blind test missed our pass mark on 20 donors, whose depths were 0.15 eV from measured ones on average (75% of the mean depth). Formation energies were checked only for 8 interstitial 3d metals in Si, and were 0.43 eV (16%) from measured ones on average, and mostly too low.", "formation_energies": "They are VASP's, all lowered by 0.02 eV, which is our DFT code's difference from it on single points at a charge of +1, each with its own elements. That is because VASP's PAW files here are lighter."}, "values": {"host_band_gap_in_HSE06_eV": 3.03, "stable_charges": [1, 0], "further_charges_may_be_stable": true, "transition_levels": [{"charges": "+1/0", "rests_on": "a hydrogen-like model with r²SCAN's band mass", "above_valence_band_eV": 3.0, "below_conduction_band_eV": 0.03, "kind": "shallow donor"}], "formation_energy_with_fermi_level_at_valence_band_top_eV": {"+1": -1.85, "0": 1.15}, "formation_energy_with_fermi_level_in_mid_gap_eV": -0.33, "growth_for_these_energies": {"favours_the_defect": "most", "chemical_potentials_from_elements_at_0_K_eV": {"Zr": -5.1, "Ga": -0.8}, "in_equilibrium_with": ["the phases into which the crystal would decompose, in its place", "solid InO from Alexandria", "solid ZnO from the Materials Project", "solid In₂O₃ from the Materials Project", "solid ZnGa₂O₄ from the Materials Project", "solid ZrO₂ from the Materials Project"]}}, "bader_charges": {"method": "Bader's partition of r²SCAN's density in our DFT code, on VASP's structures and spins, in units of e. They are usually much smaller than formal charges.", "by_the_cell's_charge": {"+1": {"guest": 2.61, "atom_that_it_replaces": 1.99, "nearest_neighbours": [{"element": "O", "count": 5, "mean_charge": -1.33, "in_the_perfect_crystal": -1.33}]}}}, "second_code": {"method": "Our DFT code repeated the stable states in r²SCAN as single points on VASP's structures and spins, with its own PAW files and its own energies of the elements. It then searched each for a lower electronic state, with the spin free and the atoms held. The structures, the band edges, any change in a larger supercell and any hydrogen-like estimate are taken from the first calculation, so those aren't checked.", "formation_energy_from_the_elements_in_mid_gap": {"VASP_eV": -4.61, "dft_eV": -4.63, "difference_as_percent": -0.4}, "search_by_charge": {"+1": "It found no state more than 0.05 eV lower."}}}, "HSE06": {"method": {"name": "HSE06 supercell at one k-point, with the atoms relaxed from where r²SCAN left them after a search in PBEsol, and corrected for its size, with r²SCAN's changes of energy in a larger supercell of 175 atoms", "program": "Our DFT code, after the semilocal runs in VASP 6.6.1, with our own scripts for the search, the relaxations and the size correction", "known_error": "As it's run here, against 33 measured levels of 4d and 5d metals on a site (21 in Si or Ge), this method was 0.12 eV off on average, or 10% of the gap (32% at worst), and mostly too high, where guessing mid-gap is 26% off. Any that it didn't find in the gap (6) count as at its edge. That passed our mark. As it's run here, 19 levels of single donors were 0.10 eV from measured ones on average, or 32% of their mean depth. It gave no value for 1 more, which may be the harder ones. The tests of the method as it's run here weren't blind: the calculation, and our rules for which values count, were refined after results on those cases had been seen, though nothing was fitted to them. With an earlier build of VASP, no larger supercell and the atoms held, a blind test missed our pass mark on 20 donors, whose depths were 0.13 eV from measured ones on average (59% of the mean depth)."}, "values": {"host_band_gap_eV": 3.06, "stable_charges": [1, 0], "further_charges_may_be_stable": true, "transition_levels": [{"charges": "+1/0", "rests_on": "a hydrogen-like model with r²SCAN's band mass", "above_valence_band_eV": 3.03, "below_conduction_band_eV": 0.03, "kind": "shallow donor"}]}}, "DD-RSH-CAM": {"method": {"name": "DD-RSH-CAM supercell at one k-point, with the atoms relaxed from where r²SCAN left them after a search in PBEsol, and corrected for its size, with r²SCAN's changes of energy in a larger supercell of 175 atoms", "program": "Our DFT code, after the semilocal runs in VASP 6.6.1, with our own scripts for the search, the relaxations and the size correction", "known_error": "As it's run here, against 31 measured levels of 4d and 5d metals on a site (21 in Si or Ge), this method was 0.17 eV off on average, or 13% of the gap (32% at worst), and mostly too high, where guessing mid-gap is 25% off. Any that it didn't find in the gap (6) count as at its edge. That passed our mark. It gave no value for 2 more. As it's run here, 20 levels of single donors were 0.15 eV from measured ones on average, or 50% of their mean depth, and mostly too deep. The tests of the method as it's run here weren't blind: the calculation, and our rules for which values count, were refined after results on those cases had been seen, though nothing was fitted to them. With an earlier build of VASP, no larger supercell and the atoms held, a blind test missed our pass mark on 17 donors, whose depths were 0.19 eV from measured ones on average (79% of the mean depth)."}, "values": {"host_band_gap_eV": 4.49, "stable_charges": [1, 0], "further_charges_may_be_stable": true, "transition_levels": [{"charges": "+1/0", "rests_on": "a hydrogen-like model with r²SCAN's band mass", "above_valence_band_eV": 4.46, "below_conduction_band_eV": 0.03, "kind": "shallow donor"}]}}}, "agreement": "The functionals r²SCAN, HSE06 and DD-RSH-CAM agree that this defect can turn positive (a donor level), and that it is stable at a charge of +1 and 0. A level counts here however deep it is, and needn't dope the crystal. Further charges may be stable in each. The one level that can be compared is (+1/0): r²SCAN, HSE06 and DD-RSH-CAM make it shallow by the same hydrogen-like model, and differ by under 1% of the gap. These results aren't independent: the hybrids start from r²SCAN's structures and spins, or from each other's, and try no other charge, and r²SCAN takes HSE06's band edges.", "formation_energy_from_the_elements_in_mid_gap": {"about": "The guest comes from its element at 0 K, and any atom that it replaces returns to its own, so no compound limits their chemical potentials. The Fermi level is in the middle of HSE06's gap, and each method has its own lowest charge there. The elements have r²SCAN's structures and magnetic orders in each method, but for weak moments and moves worth under 0.05 eV, and any change that r²SCAN found in a larger supercell is added in each. Unless it's noted otherwise, the r²SCAN and rev-vdW-DF2 values are VASP's, shifted by our DFT code's difference from it on single points in r²SCAN. The HSE06 value comes from the same code and supercells as its levels, with no dispersion forces. The rev-vdW-DF2 value comes from single points in VASP on r²SCAN's structures and spins, at each charge within 0.5 eV of the lowest in r²SCAN. HSE06's and rev-vdW-DF2's formation energies haven't been checked against measurements. HSE06's value rests on elemental Zr, and a hybrid is poorly suited to a metal with partly filled d bands.", "r²SCAN": {"program": "VASP, shifted towards our DFT code", "charge": 1, "energy_eV": -4.63}, "HSE06": {"program": "our DFT code", "charge": 1, "energy_eV": -4.66, "by_charge_with_fermi_level_at_valence_band_top_eV": {"+1": -6.19}}, "rev-vdW-DF2": {"program": "VASP, shifted towards our DFT code", "charge": 1, "energy_eV": -4.37}, "agreement": {"on_the_sign": "they agree", "spread_eV": 0.29, "spread_as_percent_of_the_mean_size": 6}}, "explaining_quantities": {"about": "These are for the first supercell, and the charges that came out stable, except those whose energy is only an estimate. Each functional relaxes from the last one's structure, and stops once it's predicted to gain under 8 meV more (16 in r²SCAN, after its first step), so distances may be a few hundredths of an Å off its own minimum, or still the last one's. One k-point can split bonds that should be equal, by as much as 6% for a soft centre in a narrow gap, and so a splitting of that size doesn't show a real distortion. A guest's move off its site may be false too. Orbitals are Kohn–Sham ones at the supercell's one k-point, which misses the band edges, and count from that functional's own valence-band top with no correction for the cell's charge, so they aren't transition levels. The nearest atoms needn't all be bonded.", "host_band_edges_on_r²SCAN's_structure_with_the_mean_potentials_aligned": {"r²SCAN": {"valence_band_top_eV": 0.0, "conduction_band_bottom_eV": 1.76}, "HSE06": {"valence_band_top_eV": -0.96, "conduction_band_bottom_eV": 2.07}}, "host_static_permittivity_in_r²SCAN_principal_values": [9.4, 9.4, 13.0], "r²SCAN": {"moments_and_shares": "within VASP's atomic spheres", "nearest_atoms_of_the_replaced_atom_Å": {"O": [1.91, 1.91, 1.91, 1.95, 1.97]}, "by_charge": {"+1": {"nearest_atoms_Å": {"O": [2.0, 2.0, 2.0, 2.07, 2.09]}, "guest_off_its_site_Å": 0.02, "largest_move_of_a_host_atom_Å": 0.14, "the_cell's_moment_μB": 0, "highest_filled_orbital": {"eV": -0.19, "percent_on_the_guest": 0}, "lowest_empty_orbital": {"eV": 2.76, "percent_on_the_guest": 1}}}}, "HSE06": {"moments_and_shares": "Hirshfeld's and Voronoi's, in our DFT code", "nearest_atoms_of_the_replaced_atom_Å": {"O": [1.91, 1.91, 1.91, 1.95, 1.97]}, "by_charge": {"+1": {"nearest_atoms_Å": {"O": [1.98, 1.98, 1.98, 2.06, 2.07]}, "guest_off_its_site_Å": 0.02, "largest_move_of_a_host_atom_Å": 0.12, "the_cell's_moment_μB": 0, "highest_filled_orbital": {"eV": -0.18, "percent_on_the_guest": 0}, "lowest_empty_orbital": {"eV": 4.08, "percent_on_the_guest": 1}}}}, "DD-RSH-CAM": {"moments_and_shares": "Hirshfeld's and Voronoi's, in our DFT code", "nearest_atoms_of_the_replaced_atom_Å": {"O": [1.91, 1.91, 1.91, 1.95, 1.96]}, "by_charge": {"+1": {"nearest_atoms_Å": {"O": [1.98, 1.98, 1.98, 2.05, 2.06]}, "guest_off_its_site_Å": 0.01, "largest_move_of_a_host_atom_Å": 0.11, "the_cell's_moment_μB": 0, "highest_filled_orbital": {"eV": -0.13, "percent_on_the_guest": 0}, "lowest_empty_orbital": {"eV": 5.55, "percent_on_the_guest": 1}}}}}, "structure": {"host": {"relaxed_in": "r²SCAN", "relaxed_by": "our DFT code", "cell": {"a": 3.311, "c": 25.765}, "sites": [["Zn", "3a", 0, 0, 0], ["In", "3a", 0, 0, 0.2157], ["Ga", "3a", 0, 0, 0.4317], ["O", "3a", 0, 0, 0.0977], ["O", "3a", 0, 0, 0.3553], ["O", "3a", 0, 0, 0.5074], ["O", "3a", 0, 0, 0.9235]], "starting_structure": "a calculated one from the Materials Project"}, "defect_in_r²SCAN": {"supercell_vectors_Å": [[-4.966, -8.601, 0.0], [4.966, -8.601, 0.0], [-1.655, -4.779, 8.588]], "the_16_nearest_atoms_from_the_guest_by_charge_Å": {"+1": [["O", -1.73, 1.0, 0.0], ["O", 0.0, -2.0, 0.01], ["O", 1.73, 1.0, 0.01], ["O", -0.01, 0.0, 2.07], ["O", 0.0, 0.0, -2.09], ["Zn", 1.7, 0.97, -2.57], ["Zn", 0.01, -1.97, -2.57], ["Zn", -1.71, 0.98, -2.59], ["Ga", -1.67, 2.91, 0.02], ["Ga", -3.36, -0.01, 0.02], ["Ga", -1.69, -2.9, 0.03], ["Ga", 1.67, 2.91, 0.03], ["Ga", 1.69, -2.91, 0.03], ["Ga", 3.36, -0.01, 0.03], ["In", 0.0, -1.93, 3.11], ["In", 1.67, 0.96, 3.11]]}}}, "notes": {"on all the methods": ["Charges from +1 to −1 were calculated, in a supercell of 63 atoms whose images lie 9.9 Å apart. There, at one mean-value k-point, away from Γ, VASP relaxed 15 defect structures with PBEsol, and then, with r²SCAN, the best at each charge that the defect held. A relaxation stops, often at its first step in the second functional, once it is predicted to gain under 4 meV more in the first or 8 meV in the second (16 after its first step), and that gain is counted. One that runs out of steps may have up to 50 meV left. The size correction (after Kumagai and Oba) uses a static permittivity of 9.4 to 13.0 by axis. Of the structures in PBEsol, 4 began from random distortions, at a charge of +1. Where PBEsol left other forms near the best there, the lowest few were relaxed in r²SCAN too. That stage found no clearly lower state that is counted.", "Only the nearest neighbours are listed, so longer bonds may be left out.", "Every value leaves out spin–orbit coupling, which in r²SCAN narrows the host's gap by 0.02 eV (1%).", "The host was relaxed with its symmetry kept. On a coarser k-mesh that both codes took, VASP's gap with the supercell's PAW files differs from our DFT code's in HSE06 by −0.051 eV (−1.7%), and in DD-RSH-CAM by −0.065 eV (−1.5%). The conduction-band bottom is set by our DFT code's gap, so depths below it from VASP's cells would change by as much against VASP's own.", "DD-RSH-CAM's share of exact exchange comes from the electronic permittivity in r²SCAN, and wasn't made self-consistent. Fitted to the screening in the random-phase approximation on r²SCAN's bands, its inverse range is 1.45 Å⁻¹.", "The search can still miss a lower structure. In 91 settled defects of a random sample, twelve further random starting structures at each charge that they held lowered the least energy at some Fermi level by over 0.1 eV in 11, in r²SCAN's first supercell. The median of those falls was 0.4 eV (17% of the gap), and the largest 1.9 eV. Counting unstable charges too, 27 of 424 states fell by over 0.1 eV. This record's values include no such further random structures.", "To scale any error here, 0.1 eV is 3.3% of this crystal's gap in HSE06. The tests and other runs of ours that the methods' notes cite mostly used earlier builds of the programs."], "on r²SCAN": ["Aligned by the mean electrostatic potential, HSE06's valence-band top lies 0.96 eV below r²SCAN's, and its conduction-band bottom 0.32 eV above r²SCAN's, whose gap is 1.76 eV with the supercell's settings. Unless it is said below, a deep level stays put while those edges move, so its depth changes by that edge's shift.", "With r²SCAN, VASP also relaxed the states that are stable or nearly so in a larger supercell, of 175 atoms whose images lie 12.8 Å apart, and corrected them likewise. That changed their energies by −0.04 eV at +1. The results include those changes, while the structures are the first cell's. Any other charge takes the change of the nearest one that was repeated. Counting from the valence-band top, the first cell alone gave (+1/0) shallow, about 0.029 eV from the conduction-band bottom by a hydrogen-like model.", "The level (+1/0) is shallow: no deeper state of its electron was found by a search that began in PBEsol, and a hydrogen-like model with a calculated band mass of 0.23 free-electron masses binds it by roughly 0.029 eV.", "At a charge of +1, it has 5 O at 2.00 to 2.09 Å, where Ga had 5 O at 1.91 to 1.97 Å.", "These energies put the crystal 22 meV per atom above its competing phases of other formulas, which is within the functional's error, so it is taken as level with them, which narrows the chemical potentials' range or fixes them.", "Where Zr has a partly filled d or f shell, its levels are less sure, since r²SCAN misplaces such a shell. At a charge of −1 the extra electrons spread widely from each of the search's usual starting structures that settled in PBEsol, whose conduction band lies too low. So four distorted starting structures were relaxed again at a k-point where that band lies 1.12 eV higher. None gave a settled structure with those electrons localised in the gap. A DX centre isn't ruled out.", "O₂ is taken as no richer than at 1000 K and 1 bar, and all else is at 0 K. With the Fermi level less than 1.85 eV above the valence-band top its energy is below zero, so it would form until it had pushed the Fermi level back.", "HSE06 often makes so wide a gap too narrow, by a few tenths of an eV or, in the widest, by over 2 eV, so levels may lie further from one edge or both than is given, and one just inside the true gap may be missed. The edges' error also passes into the formation energies of charged states, and of those with a shallow or localised carrier.", "The chemical potentials rest on energies at 0 K in r²SCAN, by our DFT code, of the elements, the host and any competing phases, each relaxed within its symmetry and searched for lower magnetic states in small cells. Those phases were picked from lists of known and predicted crystals by earlier calculations and learned potentials' estimates, so one may have been missed. Unmeasured cells that seem to be only the host with a little of the guest weren't counted.", "The potentials depend on a compound of which our lists have no measured structure. If it isn't really so stable, the defect would usually cost less."], "on HSE06": ["Our DFT code then relaxed the perfect cell and two of the defect's structures in HSE06, on the same lattice. The perfect cell's atoms moved by up to 0.01 Å, which gained 0.02 eV, and the defect's structures were given the same moves beforehand. The valence-band top and the gap of 3.06 eV are HSE06's by our DFT code for the crystal's own cell, whose atoms were relaxed likewise, but on a k-mesh and with its symmetry kept. That widened the gap by 0.03 eV.", "At each structure's end our DFT code searched for a lower electronic state, with the net spin free. The atoms were held in that search, so it can miss a state that is lower only once they have moved. For the states that count it found none more than 0.03 eV lower.", "With r²SCAN, VASP also relaxed the states that are stable or nearly so in a larger supercell, of 175 atoms whose images lie 12.8 Å apart, and corrected them likewise. That changed their energies by −0.04 eV at +1. HSE06 wasn't run in that cell, and its energies at those charges are given the same changes. Any other charge takes the change of the nearest one that was repeated.", "As the Fermi level rises through the gap, the defect's charge goes from +1 to 0. (+1/0) is shallow: no deeper state of its electron was found, and a hydrogen-like model with a calculated band mass of 0.23 free-electron masses binds it by roughly 0.029 eV. No negative state was found to be stable in the gap.", "Counting from the valence-band top, the study from r²SCAN's energies, in HSE06's gap of 3.03 eV on r²SCAN's structure, has (+1/0) shallow, about 0.029 eV from the conduction-band bottom by a hydrogen-like model.", "At a charge of +1, it has 5 O at 1.98 to 2.07 Å, where Ga had 5 O at 1.91 to 1.97 Å.", "In HSE06 some of the charge is in a band at a charge of 0, so that state is left out.", "The defect's own relaxation in HSE06 gained 0.03 eV at +1.", "Where Zr has a partly filled d or f shell, its levels are less sure, since its starting structures and spins come from semilocal functionals, and a hybrid too can misplace such a shell. At a charge of −1 the extra electrons spread widely from each of the search's usual starting structures that settled in PBEsol, whose conduction band lies too low. So four distorted starting structures were relaxed again at a k-point where that band lies 1.12 eV higher. None gave a settled structure with those electrons localised in the gap. A DX centre isn't ruled out.", "These further numbers aren't settled. A state at a charge of 0 isn't counted, since some of the charge is in a band. If it is counted, then by HSE06's own states, at +1 and 0, (+1/0) lies 0.71 eV inside the conduction band. The energy of so spread an electron depends on the cell. At its one k-point, the perfect crystal's lowest empty level lies 0.99 eV above the conduction-band bottom, and the electron gains up to 0.18 eV by exchange with itself.", "A shallow level's depth isn't the hybrid's own, since the model takes the mass and permittivity that the study in r²SCAN used. HSE06 often makes so wide a gap too narrow, by a few tenths of an eV or, in the widest, by over 2 eV, so levels may lie further from one edge or both than is given, and one just inside the true gap may be missed."], "on DD-RSH-CAM": ["Our DFT code then relaxed the perfect cell and two of the defect's structures in DD-RSH-CAM, on the same lattice. The perfect cell's atoms moved by up to 0.02 Å, which gained 0.06 eV, and the defect's structures were given the same moves beforehand. The valence-band top and the gap of 4.49 eV are DD-RSH-CAM's by our DFT code for the crystal's own cell, whose atoms were relaxed likewise, but on a k-mesh and with its symmetry kept. That widened the gap by 0.06 eV. DD-RSH-CAM's share of exact exchange falls from 100% at short range to 24% at long range, which is the inverse of the crystal's electronic permittivity, and is half way between at 0.3 Å.", "At each structure's end our DFT code searched for a lower electronic state, with the net spin free. The atoms were held in that search, so it can miss a state that is lower only once they have moved. For the states that count it found none more than 0.03 eV lower.", "With r²SCAN, VASP also relaxed the states that are stable or nearly so in a larger supercell, of 175 atoms whose images lie 12.8 Å apart, and corrected them likewise. That changed their energies by −0.04 eV at +1. DD-RSH-CAM wasn't run in that cell, and its energies at those charges are given the same changes. Any other charge takes the change of the nearest one that was repeated.", "As the Fermi level rises through the gap, the defect's charge goes from +1 to 0. (+1/0) is shallow: no deeper state of its electron was found, and a hydrogen-like model with a calculated band mass of 0.23 free-electron masses binds it by roughly 0.029 eV. No negative state was found to be stable in the gap.", "Counting from the valence-band top, the study from r²SCAN's energies, in HSE06's gap of 3.0 eV, has (+1/0) shallow, about 0.029 eV from the conduction-band bottom by a hydrogen-like model.", "At a charge of +1, it has 5 O at 1.98 to 2.06 Å, where Ga had 5 O at 1.91 to 1.96 Å.", "In DD-RSH-CAM some of the charge is in a band at a charge of 0, so that state is left out.", "The defect's own relaxation in DD-RSH-CAM gained 0.03 eV at +1.", "Where Zr has a partly filled d or f shell, its levels are less sure, since its starting structures and spins come from semilocal functionals, and a hybrid too can misplace such a shell. At a charge of −1 the extra electrons spread widely from each of the search's usual starting structures that settled in PBEsol, whose conduction band lies too low. So four distorted starting structures were relaxed again at a k-point where that band lies 1.12 eV higher. None gave a settled structure with those electrons localised in the gap. A DX centre isn't ruled out.", "These further numbers aren't settled. A state at a charge of 0 isn't counted, since some of the charge is in a band. If it is counted, then by DD-RSH-CAM's own states, at +1 and 0, (+1/0) lies 0.41 eV inside the conduction band. The energy of so spread an electron depends on the cell. At its one k-point, the perfect crystal's lowest empty level lies 1.03 eV above the conduction-band bottom, and the electron gains up to 0.48 eV by exchange with itself.", "A shallow level's depth isn't the hybrid's own, since the model takes the mass and permittivity that the study in r²SCAN used. In our tests on oxides of Zn, Cd or main-group metals, DD-RSH-CAM's gap was usually wider than the measured one, in nine of them by 0.7 eV on average. So this gap may be too wide, and levels may lie nearer one edge or both than is given."]}, "run_times": ["HSE06 single point, with a search for lower states, in our DFT code (63 atoms): 171 s on 8 vCPUs (AMD EPYC).", "HSE06 relaxation, with a search for lower states, in our DFT code (63 atoms): 124 s on 8 vCPUs (AMD EPYC).", "HSE06 band edges of the host in our DFT code (7 atoms): 11 s on 16 vCPUs (AMD EPYC).", "HSE06 relaxation of the host's own cell in our DFT code (7 atoms): 36 s on 8 vCPUs (AMD EPYC).", "HSE06 band edges of the host in our DFT code (7 atoms): 19 s on 8 vCPUs (AMD EPYC).", "HSE06 relaxation, with a search for lower states, in our DFT code (63 atoms): 15 s on one H100.", "HSE06 relaxation, with a search for lower states, in our DFT code (63 atoms): 26 s on one H200.", "DD-RSH-CAM single point, with a search for lower states, in our DFT code (63 atoms): 296 s on 8 vCPUs (AMD EPYC).", "DD-RSH-CAM relaxation, with a search for lower states, in our DFT code (63 atoms): 214 s on 8 vCPUs (AMD EPYC).", "DD-RSH-CAM band edges of the host in our DFT code (7 atoms): 19 s on 16 vCPUs (AMD EPYC).", "DD-RSH-CAM relaxation of the host's own cell in our DFT code (7 atoms): 60 s on 8 vCPUs (AMD EPYC).", "DD-RSH-CAM band edges of the host in our DFT code (7 atoms): 63 s on 8 vCPUs (Intel Xeon).", "DD-RSH-CAM relaxation, with a search for lower states, in our DFT code, 2 runs (63 atoms): 24 to 30 s each on one H200.", "HSE06 single point of a reference in our DFT code, 2 runs (2 to 4 atoms): 37 to 41 s each on 8 vCPUs (AMD EPYC).", "r²SCAN single point, with a search for lower states, in our DFT code, 2 runs (63 atoms): 25 to 30 s each on 8 vCPUs (AMD EPYC).", "r²SCAN single point of a reference in our DFT code, 2 runs (2 to 4 atoms): 4 to 8 s each on 8 vCPUs (AMD EPYC)."]}